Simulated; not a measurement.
{"series": "CH2CHCHCH2O* + O* → CH2CHCCH2O* + OH*, on the clean faces of conductors", "what_changes": "the face", "about": "These values are gathered from the members' own records, and the series may have further members that aren't given here. A pair of members is compared in the methods that have both. The methods disagree on it if two put it in opposite orders, each by more than any stated margin, and it's otherwise too close to tell if one is within that margin. Signs are counted likewise. A percentage is null where the mean size is within the margin. Agreement between methods doesn't show that they're right.", "quantities": [{"quantity": "the reaction's energy, in eV", "methods_and_checks": ["Plane-wave PAW DFT. rev-vdW-DF2 made the structures and vibrations, from starts that learned potentials proposed, and r²SCAN+rVV10, optB88-vdW and RPBE are single points on those structures. optB88-vdW is close kin to rev-vdW-DF2, so their agreement shows little, and RPBE has no dispersion, so it binds large fragments too weakly. A star marks what is adsorbed. Each fragment is alone in its cell on a clean face, where a film that grows is crowded and rough. Energies are electronic, with no zero-point energy unless they say so. Against 9 binding energies of H, O and small molecules on Ru, Rh and Ir, derived from measurements, the mean absolute error was 0.33 eV (29% of the mean size) in rev-vdW-DF2, 0.49 (43%) in r²SCAN+rVV10, 0.33 (29%) in optB88-vdW and 0.29 (25%) in RPBE. In rev-vdW-DF2, all of them were too strong. RPBE's error is mostly that of NH₃ and two alkanes, which it binds too weakly or not at all. In rev-vdW-DF2, 7 differences between them of over 0.2 eV (0.61 on average) were 25% off, and 100% had the right sign. So rev-vdW-DF2 missed our pass mark (0.2 eV and 25%, with differences under 50% off and 85% right in sign). Trends between faces are barely tested. No measured case had a halogen, a precursor or a large ligand, or was on Mo or a compound."], "members": [{"member": "Ru(10-11)", "rev-vdW-DF2": 0.12, "r²SCAN+rVV10": 0.09, "optB88-vdW": 0.12, "RPBE": 0.18}, {"member": "Ru(10-15)", "rev-vdW-DF2": 0.36, "r²SCAN+rVV10": 0.26, "optB88-vdW": 0.46, "RPBE": 0.9}], "agreement": {"margin": 0.05, "all methods but RPBE": {"on_each_member's_sign": {"agree": 2, "disagree": 0}, "on_each_pair's_order": {"agree": 1, "disagree": 0}}, "all methods": {"on_each_member's_sign": {"agree": 2, "disagree": 0}, "on_each_pair's_order": {"agree": 1, "disagree": 0}}, "r²SCAN+rVV10 against rev-vdW-DF2": {"on_each_member's_sign": {"agree": 2, "disagree": 0}, "on_each_pair's_order": {"agree": 1, "disagree": 0}, "mean_difference": -0.065, "mean_absolute_difference_as_percent_of_the_mean_size": 27.1, "mean_absolute_difference_in_changes_between_members_as_percent_of_their_mean_size": 29.2}, "optB88-vdW against rev-vdW-DF2": {"on_each_member's_sign": {"agree": 2, "disagree": 0}, "on_each_pair's_order": {"agree": 1, "disagree": 0}, "mean_difference": 0.05, "mean_absolute_difference_as_percent_of_the_mean_size": 20.8, "mean_absolute_difference_in_changes_between_members_as_percent_of_their_mean_size": 41.7}, "RPBE against rev-vdW-DF2": {"on_each_member's_sign": {"agree": 2, "disagree": 0}, "on_each_pair's_order": {"agree": 1, "disagree": 0}, "mean_difference": 0.3, "mean_absolute_difference_as_percent_of_the_mean_size": 125.0, "mean_absolute_difference_in_changes_between_members_as_percent_of_their_mean_size": 200.0}}}, {"quantity": "the barrier, as the rise from the reactants to the highest of them, the top and the products, in eV", "methods_and_checks": ["Plane-wave PAW DFT. rev-vdW-DF2 made the structures and vibrations, from starts that learned potentials proposed, and r²SCAN+rVV10, optB88-vdW and RPBE are single points on those structures. optB88-vdW is close kin to rev-vdW-DF2, so their agreement shows little, and RPBE has no dispersion, so it binds large fragments too weakly. A star marks what is adsorbed. Each fragment is alone in its cell on a clean face, where a film that grows is crowded and rough. Energies are electronic, with no zero-point energy unless they say so. Against 15 barriers of small molecules on Ru, Rh, Ir and NiAl, derived from measurements (three are those of functionals that match molecular beams, one of them RPBE), the mean absolute error was 0.41 eV (46% of the mean size) in rev-vdW-DF2, 0.50 (55%) in r²SCAN+rVV10, 0.35 (39%) in optB88-vdW and 0.16 (18%) in RPBE. On average rev-vdW-DF2 put the 7 from the gas 0.56 eV (77%) too low, the 5 splittings on the surface 0.29 eV (31%) too low and the 3 recombinations 0.28 eV (22%) too high. In rev-vdW-DF2, 29 differences between them of over 0.2 eV (0.87 on average) were 58% off, and 86% had the right sign. So rev-vdW-DF2 missed our pass mark (0.2 eV and 25%, with differences under 50% off and 85% right in sign). RPBE met it. Trends between faces are barely tested. No measured case had a halogen, a precursor or a large ligand, or was on Mo or a silicide."], "members": [{"member": "Ru(10-11)", "rev-vdW-DF2": 1.2, "r²SCAN+rVV10": 1.32, "optB88-vdW": 1.2, "RPBE": 1.24}, {"member": "Ru(10-15)", "rev-vdW-DF2": 1.9, "r²SCAN+rVV10": 1.95, "optB88-vdW": 2.02, "RPBE": 2.43}], "agreement": {"margin": 0.05, "all methods but RPBE": {"on_each_member's_sign": {"agree": 2, "disagree": 0}, "on_each_pair's_order": {"agree": 1, "disagree": 0}}, "all methods": {"on_each_member's_sign": {"agree": 2, "disagree": 0}, "on_each_pair's_order": {"agree": 1, "disagree": 0}}, "r²SCAN+rVV10 against rev-vdW-DF2": {"on_each_member's_sign": {"agree": 2, "disagree": 0}, "on_each_pair's_order": {"agree": 1, "disagree": 0}, "mean_difference": 0.085, "mean_absolute_difference_as_percent_of_the_mean_size": 5.5, "mean_absolute_difference_in_changes_between_members_as_percent_of_their_mean_size": 10.0}, "optB88-vdW against rev-vdW-DF2": {"on_each_member's_sign": {"agree": 2, "disagree": 0}, "on_each_pair's_order": {"agree": 1, "disagree": 0}, "mean_difference": 0.06, "mean_absolute_difference_as_percent_of_the_mean_size": 3.9, "mean_absolute_difference_in_changes_between_members_as_percent_of_their_mean_size": 17.1}, "RPBE against rev-vdW-DF2": {"on_each_member's_sign": {"agree": 2, "disagree": 0}, "on_each_pair's_order": {"agree": 1, "disagree": 0}, "mean_difference": 0.285, "mean_absolute_difference_as_percent_of_the_mean_size": 18.4, "mean_absolute_difference_in_changes_between_members_as_percent_of_their_mean_size": 70.0}}}]}